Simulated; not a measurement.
{"formula": "CaMn2O4", "space_group": "Pbcm", "property": "relaxed structure and ground state", "method": {"name": "rev-vdW-DF2", "program": "VASP 6.6.1", "in_general": "The crystal is relaxed with density functional theory in VASP, a plane-wave PAW code, using rev-vdW-DF2, a nonlocal van der Waals functional, with spin. DFT starts from a learned potential's guess (PET-MAD or PET-OMat) where that lies near the starting structure, and from the starting structure too where the guess goes far. A few collinear magnetic orders are tried wherever a moment survives, and the relaxation keeps the starting symmetry unless such an order lowers it. All this is at 0 K, for perfectly ordered crystals, without zero-point energy, spin–orbit coupling or a Hubbard U. VASP gives the energies, forces and stresses, and our own optimiser moves the atoms and the cell, with the stress corrected for the finite cutoff.", "caveats": ["This functional's exchange is a GGA's, which makes a magnetic insulator's gap far too narrow, or closes it. In our test rev-vdW-DF2 gave NiCl₂ 1.0 eV, where HSE06 gave 4.2."]}, "notes": ["This functional's exchange is a GGA's, which makes a magnetic insulator's gap far too narrow, or closes it. In our test rev-vdW-DF2 gave NiCl₂ 1.0 eV, where HSE06 gave 4.2."], "values": {"volume_Å3_per_atom": 10.84, "density_g_per_cm3": 4.68, "formation_energy_eV_per_atom": -2.287, "band_gap_eV": 1.45, "least_direct_gap_eV": 1.45, "magnetic_order": "antiferromagnetic", "net_spin_moment_μB_per_formula_unit": 0.0, "largest_atomic_spin_moment_μB": 3.01}, "structure": {"cell": {"a": 3.174, "b": 9.898, "c": 9.663}, "sites": [["Ca", "4d", 0.1784, 0.1464, 0.25], ["Mn", "8e", 0.3047, 0.6145, 0.5679], ["O", "4c", 0.0899, 0.25, 0], ["O", "4d", 0.3101, 0.8168, 0.25], ["O", "8e", 0.3066, 0.5278, 0.1079]], "relaxed_in": "rev-vdW-DF2", "starting_structure": "a measured one from the Crystallography Open Database", "before_relaxation": {"space_group": "Pbcm", "cell": {"a": 3.149, "b": 9.98, "c": 9.66}, "sites": [["Ca", "4d", 0.185, 0.15, 0.25], ["Mn", "8e", 0.292, 0.613, 0.567], ["O", "4c", 0.099, 0.25, 0], ["O", "4d", 0.31, 0.814, 0.25], ["O", "8e", 0.295, 0.5263, 0.1085]]}}, "measured": ["Measured at 280 K: a = 3.149 Å, b = 9.980 Å and c = 9.660 Å (Zouari et al., Journal of Alloys and Compounds, 2003; COD 9012372). The relaxed volume is the same. In the measured cell, the relaxed fractional coordinates put every atom within 0.05 Å of its measured place."], "notes_on_the_results": {"notes": ["Relaxed CaMn₂O₄: space group Pbcm, 28 atoms in the primitive cell, 10.84 Å³ per atom, 4.68 g/cm³", "Neighbours: Ca has 8 O at 2.29 to 2.64 Å [1 more O at 3.29 Å]. Mn has 6 O (4 at 1.89 to 1.95 and 2 at 2.43 Å) [MnO₆ octahedron, uneven bonds, angles 81 to 94°]. O1 has 4 Mn (2 at 1.95 and 2 at 2.43 Å, the nearest two 100° apart) and 2 Ca at 2.64 Å. O2 has 2 Mn at 1.89 Å (138° apart) and 2 Ca at 2.29 and 2.34 Å. O3 has 3 Mn (1 at 1.90, 1 at 1.91 and 1 at 2.43 Å, the nearest two 99° apart) and 2 Ca at 2.37 and 2.44 Å. The shortest Mn–Mn distance is 2.90 Å, Ca–Mn 3.15 Å and Ca–Ca 3.17 Å.", "Formation energy: −2.287 eV per atom, from fcc Ca (space group Fm-3m), antiferromagnetic γ-Mn (space group I4/mmm, not its usual form) and O₂ molecules.", "Magnetism: antiferromagnetic, with no net moment. Spins are opposed in all of the Mn–Mn pairs at 2.90 Å and in all at 2.99 Å. The pairs that O bridges at over 140° are Mn–O–Mn at 4.36 Å (168°), all parallel. The moments within atomic spheres, whose radii are about 0.4 of each atom's shortest bond and so grow with it, are Mn ±3.01, O3 ±0.03 μB.", "This is the lowest state found from 25 collinear starts. On the structure relaxed from parallel spins, rougher runs with fewer k-points give the states these energies in meV per Mn, by the share of Mn–Mn pairs that are opposed: this order (all at 2.91 Å, all at 3.08 Å, all at 3.16 Å, none at 3.21 Å, all at 3.50 Å and none at 4.42 Å), −106; none at 2.91 Å, all at 3.08 Å, all at 3.16 Å, all at 3.21 Å, all at 3.50 Å and none at 4.42 Å, −84; all at 2.91 Å, all at 3.08 Å, all at 3.16 Å, none at 3.21 Å, none at 3.50 Å and none at 4.42 Å, −81; all at 2.91 Å, none at 3.08 Å, none at 3.16 Å, all at 3.21 Å, all at 3.50 Å and none at 4.42 Å, −79; all at 2.91 Å, none at 3.08 Å, all at 3.16 Å, none at 3.21 Å, all at 3.50 Å and all at 4.42 Å, −71; parallel, 0. With each relaxed and with the full k-points, this state lies 119 meV per Mn below parallel spins. The list leaves out further states, from −70 up.", "Band gap (rev-vdW-DF2): 1.45 eV, direct. That is in the zone of the magnetic cell, which is twice as large as the crystal's primitive cell and folds its bands."]}, "run_times": {"this_calculation": ["The learned potential PET-OMat, first guess at the structure, which DFT may not use (28 atoms): 10 s on 4 vCPUs (AMD EPYC).", "VASP, rev-vdW-DF2 single point, 31 runs (spin-polarised): from 2.8 min (28 atoms, 32 k-points, light settings) to 21 min (56 atoms, 45 k-points) on 32 vCPUs, summing to 4.0 h.", "The learned potential PET-OMat, finite-difference Hessian to precondition DFT's relaxation, 4 runs: from 13 s (28 atoms) to 19 s (56 atoms) on 4 vCPUs, summing to 67 s.", "VASP, rev-vdW-DF2 relaxation, 4 runs (spin-polarised): from 13 min (28 atoms, 32 k-points, 4 steps) to 55 min (56 atoms, 12 k-points, 5 steps) on 32 vCPUs, summing to 1.7 h.", "VASP, rev-vdW-DF2 single point with band energies (56 atoms, 45 k-points, bands at 58 k-points, spin-polarised): 1.8 h on 32 vCPUs (Intel Xeon).", "Together these used 239 vCPU-hours."]}}